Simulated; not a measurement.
{"series": "ZrO2 with n Ca on cation sites and n Mo on cation sites, in a cell of 32 formula units, stress-free", "what_changes": "the number n", "about": "These values are gathered from the members' own records, and the series may have further members that aren't given here. A pair of members is compared in the methods that have both. The methods disagree on it if two put it in opposite orders, each by more than any stated margin, and it's otherwise too close to tell if one is within that margin. Signs are counted likewise. A percentage is null where the mean size is within the margin. Agreement between methods doesn't show that they're right.", "quantities": [{"quantity": "the monoclinic (P2₁/c) phase's energy over the polar phase's, in meV per formula unit", "methods_and_checks": ["DFT, from structures that the learned potential PET-MAD proposed. Each semilocal functional has its own relaxations, and any other method is a single point on those of r²SCAN+rVV10. The nearest checks against measurements follow, for r²SCAN+rVV10. The tetragonal phase's energy over the monoclinic's at 0 K, against the heats of that change in hot HfO2 and ZrO2: 28% too high on 2 values (mark 30%); the change is 98% off. This missed our marks. Whether the dopants with which one lab found a high remanent polarisation (Y, La, Sr, Ba, Nd, Sm and Er) favour polar over monoclinic HfO2, at 6.25%, more than those with a low one (Al, Ga, In, Mg, Co and Ni): 42 of 42 pairs go the right way. This met our marks. The order within either group wasn't tested. Which way HfO2's phases move with more Y, Sr, Ba, Mg or Ce, against experiment: 5 of 6 go the right way. This met our marks. The wrong one is Mg's."], "members": [{"member": "n = 0 (Zr32O64)", "r²SCAN+rVV10": -34.2, "r²SCAN": -50.4, "PBEsol": -52.7, "LDA": -39.5, "HSE06": -62.7, "RPA@r²SCAN": -39.3}, {"member": "n = 1 (Zr30CaMoO64)", "r²SCAN+rVV10": -28.8, "r²SCAN": -43.3, "PBEsol": -46.8, "LDA": -34.7, "HSE06": -53.6}, {"member": "n = 2 (Zr28Ca2Mo2O64)", "r²SCAN+rVV10": -21.2, "r²SCAN": -35.3, "PBEsol": -39.5, "LDA": -27.7, "HSE06": -44.5}], "agreement": {"margin": 2.0, "all methods": {"on_each_member's_sign": {"agree": 3, "disagree": 0}, "on_each_pair's_order": {"agree": 3, "disagree": 0}}, "r²SCAN against r²SCAN+rVV10": {"on_each_member's_sign": {"agree": 3, "disagree": 0}, "on_each_pair's_order": {"agree": 3, "disagree": 0}, "mean_difference": -14.9, "mean_absolute_difference_as_percent_of_the_mean_size": 53.2, "mean_absolute_difference_in_changes_between_members_as_percent_of_their_mean_size": 16.2}, "PBEsol against r²SCAN+rVV10": {"on_each_member's_sign": {"agree": 3, "disagree": 0}, "on_each_pair's_order": {"agree": 3, "disagree": 0}, "mean_difference": -18.3, "mean_absolute_difference_as_percent_of_the_mean_size": 65.1, "mean_absolute_difference_in_changes_between_members_as_percent_of_their_mean_size": 3.8}, "LDA against r²SCAN+rVV10": {"on_each_member's_sign": {"agree": 3, "disagree": 0}, "on_each_pair's_order": {"agree": 3, "disagree": 0}, "mean_difference": -5.9, "mean_absolute_difference_as_percent_of_the_mean_size": 21.0, "mean_absolute_difference_in_changes_between_members_as_percent_of_their_mean_size": 9.2}, "HSE06 against r²SCAN+rVV10": {"on_each_member's_sign": {"agree": 3, "disagree": 0}, "on_each_pair's_order": {"agree": 3, "disagree": 0}, "mean_difference": -25.5, "mean_absolute_difference_as_percent_of_the_mean_size": 91.0, "mean_absolute_difference_in_changes_between_members_as_percent_of_their_mean_size": 40.0}}}, {"quantity": "the tetragonal (P4₂/nmc) phase's energy over the polar phase's, in meV per formula unit", "methods_and_checks": ["DFT, from structures that the learned potential PET-MAD proposed. Each semilocal functional has its own relaxations, and any other method is a single point on those of r²SCAN+rVV10. The nearest checks against measurements follow, for r²SCAN+rVV10. The tetragonal phase's energy over the monoclinic's at 0 K, against the heats of that change in hot HfO2 and ZrO2: 28% too high on 2 values (mark 30%); the change is 98% off. This missed our marks. Whether the dopants with which one lab found a high remanent polarisation (Y, La, Sr, Ba, Nd, Sm and Er) favour polar over monoclinic HfO2, at 6.25%, more than those with a low one (Al, Ga, In, Mg, Co and Ni): 42 of 42 pairs go the right way. This met our marks. The order within either group wasn't tested. Which way HfO2's phases move with more Y, Sr, Ba, Mg or Ce, against experiment: 5 of 6 go the right way. This met our marks. The wrong one is Mg's."], "members": [{"member": "n = 0 (Zr32O64)", "r²SCAN+rVV10": 26.8, "r²SCAN": 30.4, "PBEsol": 26.0, "LDA": 10.1, "HSE06": 31.7, "RPA@r²SCAN": 24.3}, {"member": "n = 1 (Zr30CaMoO64)", "r²SCAN+rVV10": 2.7, "r²SCAN": 5.6, "PBEsol": 5.0, "LDA": -8.3, "HSE06": 4.3}, {"member": "n = 2 (Zr28Ca2Mo2O64)", "r²SCAN+rVV10": -20.7, "r²SCAN": -19.7, "PBEsol": -15.6, "LDA": -23.2, "HSE06": -23.3}], "agreement": {"margin": 2.0, "all methods": {"on_each_member's_sign": {"agree": 2, "disagree": 1}, "on_each_pair's_order": {"agree": 3, "disagree": 0}}, "r²SCAN against r²SCAN+rVV10": {"on_each_member's_sign": {"agree": 3, "disagree": 0}, "on_each_pair's_order": {"agree": 3, "disagree": 0}, "mean_difference": 2.5, "mean_absolute_difference_as_percent_of_the_mean_size": 14.9, "mean_absolute_difference_in_changes_between_members_as_percent_of_their_mean_size": 5.5}, "PBEsol against r²SCAN+rVV10": {"on_each_member's_sign": {"agree": 3, "disagree": 0}, "on_each_pair's_order": {"agree": 3, "disagree": 0}, "mean_difference": 2.2, "mean_absolute_difference_as_percent_of_the_mean_size": 16.3, "mean_absolute_difference_in_changes_between_members_as_percent_of_their_mean_size": 12.4}, "LDA against r²SCAN+rVV10": {"on_each_member's_sign": {"agree": 2, "disagree": 1}, "on_each_pair's_order": {"agree": 3, "disagree": 0}, "mean_difference": -10.1, "mean_absolute_difference_as_percent_of_the_mean_size": 60.2, "mean_absolute_difference_in_changes_between_members_as_percent_of_their_mean_size": 29.9}, "HSE06 against r²SCAN+rVV10": {"on_each_member's_sign": {"agree": 3, "disagree": 0}, "on_each_pair's_order": {"agree": 3, "disagree": 0}, "mean_difference": 1.3, "mean_absolute_difference_as_percent_of_the_mean_size": 18.1, "mean_absolute_difference_in_changes_between_members_as_percent_of_their_mean_size": 15.8}}}, {"quantity": "the polar phase's gap, in eV", "methods_and_checks": ["DFT, from structures that the learned potential PET-MAD proposed. Each semilocal functional has its own relaxations, and any other method is a single point on those of r²SCAN+rVV10. The gap counts a defect's level. The nearest checks against measurements follow. The HSE06 gap, against a film of Hf0.5Zr0.5O2: 6% too high on 1 value (mark 10%). This met our marks."], "members": [{"member": "n = 0 (Zr32O64)", "r²SCAN+rVV10": 4.4, "r²SCAN": 4.4, "PBEsol": 3.87, "LDA": 3.9, "HSE06": 5.52, "G₀W₀@r²SCAN": 5.76}, {"member": "n = 1 (Zr30CaMoO64)", "r²SCAN+rVV10": 2.15, "r²SCAN": 2.19, "PBEsol": 1.87, "LDA": 1.84, "HSE06": 3.13}, {"member": "n = 2 (Zr28Ca2Mo2O64)", "r²SCAN+rVV10": 2.26, "r²SCAN": 2.3, "PBEsol": 1.98, "LDA": 1.95, "HSE06": 3.25}], "agreement": {"margin": 0.03, "all methods": {"on_each_member's_sign": {"agree": 3, "disagree": 0}, "on_each_pair's_order": {"agree": 3, "disagree": 0}}, "r²SCAN against r²SCAN+rVV10": {"on_each_member's_sign": {"agree": 3, "disagree": 0}, "on_each_pair's_order": {"agree": 3, "disagree": 0}, "mean_difference": 0.0267, "mean_absolute_difference_as_percent_of_the_mean_size": 0.9, "mean_absolute_difference_in_changes_between_members_as_percent_of_their_mean_size": 1.8}, "PBEsol against r²SCAN+rVV10": {"on_each_member's_sign": {"agree": 3, "disagree": 0}, "on_each_pair's_order": {"agree": 3, "disagree": 0}, "mean_difference": -0.363, "mean_absolute_difference_as_percent_of_the_mean_size": 12.4, "mean_absolute_difference_in_changes_between_members_as_percent_of_their_mean_size": 11.1}, "LDA against r²SCAN+rVV10": {"on_each_member's_sign": {"agree": 3, "disagree": 0}, "on_each_pair's_order": {"agree": 3, "disagree": 0}, "mean_difference": -0.373, "mean_absolute_difference_as_percent_of_the_mean_size": 12.7, "mean_absolute_difference_in_changes_between_members_as_percent_of_their_mean_size": 8.4}, "HSE06 against r²SCAN+rVV10": {"on_each_member's_sign": {"agree": 3, "disagree": 0}, "on_each_pair's_order": {"agree": 3, "disagree": 0}, "mean_difference": 1.03, "mean_absolute_difference_as_percent_of_the_mean_size": 35.1, "mean_absolute_difference_in_changes_between_members_as_percent_of_their_mean_size": 6.2}}}, {"quantity": "the barrier to uniform reversal by the tetragonal structure, in meV per formula unit", "methods_and_checks": ["DFT, from structures that the learned potential PET-MAD proposed. Each semilocal functional has its own relaxations, and any other method is a single point on those of r²SCAN+rVV10. A barrier is its top over the starting state, so it leaves out the larger climb from any lower structure on the way. Barriers have no measured values. The nearest checks against measurements follow, for r²SCAN+rVV10. The steepest slope of a uniform reversal's energy against its polarisation, on the route where it's least, against the coercive fields along c of (111) HfO2 films with Ce, Y or Zr: 7.7 times as large on 5 values (mark 50%). This missed our marks. Films switch by nuclei and moving walls."], "members": [{"member": "n = 0 (Zr32O64)", "r²SCAN+rVV10": 42.2, "r²SCAN": 40.8, "PBEsol": 41.5, "LDA": 39.0, "HSE06": 41.1, "RPA@r²SCAN": 45.6}, {"member": "n = 1 (Zr30CaMoO64)", "r²SCAN+rVV10": 28.1, "r²SCAN": 25.3, "PBEsol": 29.2, "LDA": 29.6, "HSE06": 23.2}, {"member": "n = 2 (Zr28Ca2Mo2O64)", "note": "Its own record lists a doubt. The free path reaches the same state as the route by the tetragonal structure over a lower top whose rows are also in step, so that band's barrier may be only an upper bound. The rest of the free path needn't be uniform, though.", "r²SCAN": 10.4, "PBEsol": 16.7, "LDA": 18.9, "HSE06": 7.7}]}, {"quantity": "the barrier to uniform reversal across the cation planes, in meV per formula unit", "methods_and_checks": ["DFT, from structures that the learned potential PET-MAD proposed. Each semilocal functional has its own relaxations, and any other method is a single point on those of r²SCAN+rVV10. A barrier is its top over the starting state, so it leaves out the larger climb from any lower structure on the way. Barriers have no measured values. The nearest checks against measurements follow, for r²SCAN+rVV10. The steepest slope of a uniform reversal's energy against its polarisation, on the route where it's least, against the coercive fields along c of (111) HfO2 films with Ce, Y or Zr: 7.7 times as large on 5 values (mark 50%). This missed our marks. Films switch by nuclei and moving walls."], "members": [{"member": "n = 0 (Zr32O64)", "r²SCAN+rVV10": 129.1, "r²SCAN": 142.4, "PBEsol": 134.8, "LDA": 130.7, "HSE06": 163.8, "RPA@r²SCAN": 144.0}, {"member": "n = 1 (Zr30CaMoO64)", "r²SCAN+rVV10": 126.2, "r²SCAN": 140.1, "PBEsol": 130.3, "LDA": 127.0, "HSE06": 158.6}, {"member": "n = 2 (Zr28Ca2Mo2O64)", "r²SCAN+rVV10": 113.3, "r²SCAN": 125.9, "PBEsol": 117.7, "LDA": 115.0, "HSE06": 144.2}], "agreement": {"margin": 2.0, "all methods": {"on_each_member's_sign": {"agree": 3, "disagree": 0}, "on_each_pair's_order": {"agree": 3, "disagree": 0}}, "r²SCAN against r²SCAN+rVV10": {"on_each_member's_sign": {"agree": 3, "disagree": 0}, "on_each_pair's_order": {"agree": 3, "disagree": 0}, "mean_difference": 13.3, "mean_absolute_difference_as_percent_of_the_mean_size": 10.8, "mean_absolute_difference_in_changes_between_members_as_percent_of_their_mean_size": 8.2}, "PBEsol against r²SCAN+rVV10": {"on_each_member's_sign": {"agree": 3, "disagree": 0}, "on_each_pair's_order": {"agree": 3, "disagree": 0}, "mean_difference": 4.73, "mean_absolute_difference_as_percent_of_the_mean_size": 3.9, "mean_absolute_difference_in_changes_between_members_as_percent_of_their_mean_size": 10.1}, "LDA against r²SCAN+rVV10": {"on_each_member's_sign": {"agree": 3, "disagree": 0}, "on_each_pair's_order": {"agree": 3, "disagree": 0}, "mean_difference": 1.37, "mean_absolute_difference_as_percent_of_the_mean_size": 1.1, "mean_absolute_difference_in_changes_between_members_as_percent_of_their_mean_size": 5.7}, "HSE06 against r²SCAN+rVV10": {"on_each_member's_sign": {"agree": 3, "disagree": 0}, "on_each_pair's_order": {"agree": 3, "disagree": 0}, "mean_difference": 32.7, "mean_absolute_difference_as_percent_of_the_mean_size": 26.6, "mean_absolute_difference_in_changes_between_members_as_percent_of_their_mean_size": 24.1}}}, {"quantity": "the barrier on the lowest free path found, in meV per formula unit", "methods_and_checks": ["DFT, from structures that the learned potential PET-MAD proposed. Each semilocal functional has its own relaxations, and any other method is a single point on those of r²SCAN+rVV10. A barrier is its top over the starting state, so it leaves out the larger climb from any lower structure on the way. On a free path the rows of atoms needn't reverse in step, so its barrier depends on the cell's size. The main method is r²SCAN+rVV10. The other methods have only the saddle that is highest in the main one. Barriers have no measured values. The nearest checks against measurements follow, for r²SCAN+rVV10. The steepest slope of a uniform reversal's energy against its polarisation, on the route where it's least, against the coercive fields along c of (111) HfO2 films with Ce, Y or Zr: 7.7 times as large on 5 values (mark 50%). This missed our marks. Films switch by nuclei and moving walls."], "members": [{"member": "n = 0 (Zr32O64)", "note": "Its rows are in step at its top.", "r²SCAN+rVV10": 42.2, "r²SCAN": 40.8, "PBEsol": 41.6, "LDA": 38.3, "HSE06": 40.9}, {"member": "n = 1 (Zr30CaMoO64)", "note": "Its own record lists a doubt. On the free path HSE06 has only a point at the r²SCAN+rVV10 top, and is much lower there. Its own top may lie elsewhere on that path and be higher.", "r²SCAN+rVV10": 18.5, "r²SCAN": 15.2, "PBEsol": 19.1, "LDA": 19.1, "HSE06": 11.8}, {"member": "n = 2 (Zr28Ca2Mo2O64)", "note": "Its rows are in step at its top. Its own record lists a doubt. In PET-MAD the free path passes through a structure 14 meV per formula unit below both polar states. The barrier that is given counts from the start, and the climb out of that structure is larger. On the free path HSE06 has only a point at the r²SCAN+rVV10 top, and is much lower there. Its own top may lie elsewhere on that path and be higher.", "r²SCAN+rVV10": 9.4, "r²SCAN": 4.3, "PBEsol": 11.2, "LDA": 12.7, "HSE06": 0.5}], "agreement": {"margin": 2.0, "all methods": {"on_each_member's_sign": {"agree": 2, "disagree": 0, "too_close_to_tell": 1}, "on_each_pair's_order": {"agree": 3, "disagree": 0}}, "r²SCAN against r²SCAN+rVV10": {"on_each_member's_sign": {"agree": 3, "disagree": 0}, "on_each_pair's_order": {"agree": 3, "disagree": 0}, "mean_difference": -3.27, "mean_absolute_difference_as_percent_of_the_mean_size": 14.0, "mean_absolute_difference_in_changes_between_members_as_percent_of_their_mean_size": 11.3}, "PBEsol against r²SCAN+rVV10": {"on_each_member's_sign": {"agree": 3, "disagree": 0}, "on_each_pair's_order": {"agree": 3, "disagree": 0}, "mean_difference": 0.6, "mean_absolute_difference_as_percent_of_the_mean_size": 4.3, "mean_absolute_difference_in_changes_between_members_as_percent_of_their_mean_size": 7.3}, "LDA against r²SCAN+rVV10": {"on_each_member's_sign": {"agree": 3, "disagree": 0}, "on_each_pair's_order": {"agree": 3, "disagree": 0}, "mean_difference": 0.0, "mean_absolute_difference_as_percent_of_the_mean_size": 11.1, "mean_absolute_difference_in_changes_between_members_as_percent_of_their_mean_size": 22.0}, "HSE06 against r²SCAN+rVV10": {"on_each_member's_sign": {"agree": 2, "disagree": 0, "too_close_to_tell": 1}, "on_each_pair's_order": {"agree": 3, "disagree": 0}, "mean_difference": -5.63, "mean_absolute_difference_as_percent_of_the_mean_size": 24.1, "mean_absolute_difference_in_changes_between_members_as_percent_of_their_mean_size": 23.2}}}, {"quantity": "the polarisation that reverses by the tetragonal structure, in μC/cm²", "methods_and_checks": ["DFT, from structures that the learned potential PET-MAD proposed. Each semilocal functional has its own relaxations, and any other method is a single point on those of r²SCAN+rVV10. The nearest checks against measurements follow, for r²SCAN+rVV10. The polarisation by the tetragonal route, against spontaneous ones inferred from Y-doped HfO2 films: 12% off on 3 values (mark 20%). This met our marks. That polarisation, against √3 times the remanent one of (111) HfO2 films with Ce, Y or Zr: 2.1 times as large on 5 values (mark 20%); the changes are 46% off; 2 of 2 go the right way. This missed our marks. A remanent value counts only the part of a film that is polar and switches."], "members": [{"member": "n = 0 (Zr32O64)", "r²SCAN+rVV10": 53.7, "r²SCAN": 51.7, "PBEsol": 54.5, "LDA": 56.4}, {"member": "n = 1 (Zr30CaMoO64)", "r²SCAN+rVV10": 52.6, "r²SCAN": 49.5, "PBEsol": 53.4, "LDA": 56.1}, {"member": "n = 2 (Zr28Ca2Mo2O64)", "r²SCAN+rVV10": 52.2, "r²SCAN": 48.7, "PBEsol": 52.9, "LDA": 55.8}], "agreement": {"margin": 0.3, "all methods": {"on_each_member's_sign": {"agree": 3, "disagree": 0}, "on_each_pair's_order": {"agree": 1, "disagree": 0, "too_close_to_tell": 2}}, "r²SCAN against r²SCAN+rVV10": {"on_each_member's_sign": {"agree": 3, "disagree": 0}, "on_each_pair's_order": {"agree": 3, "disagree": 0}, "mean_difference": -2.87, "mean_absolute_difference_as_percent_of_the_mean_size": 5.4, "mean_absolute_difference_in_changes_between_members_as_percent_of_their_mean_size": 100.0}, "PBEsol against r²SCAN+rVV10": {"on_each_member's_sign": {"agree": 3, "disagree": 0}, "on_each_pair's_order": {"agree": 3, "disagree": 0}, "mean_difference": 0.767, "mean_absolute_difference_as_percent_of_the_mean_size": 1.5, "mean_absolute_difference_in_changes_between_members_as_percent_of_their_mean_size": 6.7}, "LDA against r²SCAN+rVV10": {"on_each_member's_sign": {"agree": 3, "disagree": 0}, "on_each_pair's_order": {"agree": 1, "disagree": 0, "too_close_to_tell": 2}, "mean_difference": 3.27, "mean_absolute_difference_as_percent_of_the_mean_size": 6.2, "mean_absolute_difference_in_changes_between_members_as_percent_of_their_mean_size": 60.0}}}, {"quantity": "the polarisation that reverses across the cation planes, in μC/cm²", "methods_and_checks": ["DFT, from structures that the learned potential PET-MAD proposed. Each semilocal functional has its own relaxations, and any other method is a single point on those of r²SCAN+rVV10. The nearest checks against measurements follow, for r²SCAN+rVV10. The polarisation by the tetragonal route, against spontaneous ones inferred from Y-doped HfO2 films: 12% off on 3 values (mark 20%). This met our marks. That polarisation, against √3 times the remanent one of (111) HfO2 films with Ce, Y or Zr: 2.1 times as large on 5 values (mark 20%); the changes are 46% off; 2 of 2 go the right way. This missed our marks. A remanent value counts only the part of a film that is polar and switches."], "members": [{"member": "n = 0 (Zr32O64)", "r²SCAN+rVV10": 66.5, "r²SCAN": 67.8, "PBEsol": 66.2, "LDA": 66.1}, {"member": "n = 1 (Zr30CaMoO64)", "r²SCAN+rVV10": 67.4, "r²SCAN": 71.2, "PBEsol": 67.3, "LDA": 66.5}, {"member": "n = 2 (Zr28Ca2Mo2O64)", "r²SCAN+rVV10": 67.4, "r²SCAN": 70.1, "PBEsol": 67.4, "LDA": 66.5}], "agreement": {"margin": 0.3, "all methods": {"on_each_member's_sign": {"agree": 3, "disagree": 0}, "on_each_pair's_order": {"agree": 2, "disagree": 0, "too_close_to_tell": 1}}, "r²SCAN against r²SCAN+rVV10": {"on_each_member's_sign": {"agree": 3, "disagree": 0}, "on_each_pair's_order": {"agree": 2, "disagree": 0, "too_close_to_tell": 1}, "mean_difference": 2.6, "mean_absolute_difference_as_percent_of_the_mean_size": 3.9, "mean_absolute_difference_in_changes_between_members_as_percent_of_their_mean_size": 277.8}, "PBEsol against r²SCAN+rVV10": {"on_each_member's_sign": {"agree": 3, "disagree": 0}, "on_each_pair's_order": {"agree": 2, "disagree": 0, "too_close_to_tell": 1}, "mean_difference": -0.133, "mean_absolute_difference_as_percent_of_the_mean_size": 0.2, "mean_absolute_difference_in_changes_between_members_as_percent_of_their_mean_size": 33.3}, "LDA against r²SCAN+rVV10": {"on_each_member's_sign": {"agree": 3, "disagree": 0}, "on_each_pair's_order": {"agree": 2, "disagree": 0, "too_close_to_tell": 1}, "mean_difference": -0.733, "mean_absolute_difference_as_percent_of_the_mean_size": 1.1, "mean_absolute_difference_in_changes_between_members_as_percent_of_their_mean_size": 55.6}}}]}